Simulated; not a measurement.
{"formula": "BaSe", "space_group": "Fm-3m", "property": "self-trapping of a carrier as a small polaron", "of": {"carrier": "hole"}, "method": {"name": "r²SCAN+rVV10 supercell at one k-point, searched from several distortions in PBEsol, with the carrier's self-interaction avoided by taking its energy from an orbital of the distorted, neutral cell and its forces from a run with a twentieth of it", "program": "VASP 6.6.1, with our DFT code for the permittivities", "known_error": "In 34 cases in oxides and halides, of which only three were free holes, it agreed with measurement on whether a carrier traps itself."}, "notes": ["A starting distortion around a single atom was calculated for Se, and for no other element.", "The remaining notes are on the crystal's structure and ground state.", "The gap in r²SCAN+rVV10 is typically 20 to 30% too narrow, by our tests."], "structure": {"cell": {"a": 6.609}, "sites": [["Ba", "4a", 0, 0, 0], ["Se", "4b", 0.5, 0.5, 0.5]], "relaxed_in": "r²SCAN+rVV10", "starting_structure": "a measured one from the Crystallography Open Database"}, "values": {"trapping_energy_eV": 0.0}, "ground_state": {"method": "r²SCAN+rVV10", "program": "our DFT code", "energy_above_hull_meV_per_atom": 0, "magnetic_order": "none"}, "notes_on_the_results": {"notes": ["The supercell has 54 atoms, and its images lie 14.0 Å apart. In that cell, at one mean-value k-point, away from Γ, VASP relaxed one starting distortion with PBEsol, in which it never bound the hole, and then that one with r²SCAN+rVV10. In r²SCAN+rVV10, at that k-point, the undistorted cell's highest filled orbital is 95% on Se and 5% on Ba, counting only what lies within spheres about the atoms.", "No self-trapped hole was found. From the likeliest starting structure it spread too far to count as localised in both functionals, even when the forces that it exerts on the atoms were artificially increased. So the trapping energy is given as 0. A large polaron, wider than the cell, isn't ruled out."]}, "run_times": {"this_property": ["Our DFT code, r²SCAN single point, 2 runs (2 atoms): 5 s (5×5×5 k-mesh) and 5 s (8×8×8 k-mesh) on 4 vCPUs (AMD EPYC).", "Our DFT code, r²SCAN single point with band energies, 3 runs (2 atoms, 5×5×5 k-mesh): from 4 s (bands at 11 k-points) to 6 s (bands at 47 k-points) on 4 vCPUs (AMD EPYC), summing to 15 s.", "Our DFT code, r²SCAN DFPT Γ-point phonons, permittivity and Born charges with their ground state (2 atoms, 6×6×6 k-mesh, further k-points of its own for the field's response): 13 s on 4 vCPUs (AMD EPYC).", "pydefect, finite-size charge corrections, 2 runs: 3 s each on 4 vCPUs (AMD EPYC)."]}}